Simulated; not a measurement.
{"series": "Exchange of hydroxide, oxide or water for Cl⁻, and a proton, to give M(VI) with 1 × chloride, at a net charge of 0", "what_changes": "the element M", "about": "These values are gathered from the members' own records, and the series may have further members that aren't given here. A pair of members is compared in the methods that have both. The methods disagree on it if two put it in opposite orders, each by more than any stated margin, and it's otherwise too close to tell if one is within that margin. Signs are counted likewise. A percentage is null where the mean size is within the margin. Agreement between methods doesn't show that they're right.", "quantities": [{"quantity": "log₁₀ K of exchange, with no outer waters", "methods_and_checks": ["Single points in def2-TZVPD and SMD water, with any CCSD(T) in a local approximation (DLPNO) and near its basis limit, on B3LYP-D4's structures and vibrations of the lowest forms that a learned potential proposed, at 25 °C. Each species' form was chosen by ωB97M-V, allowing for outer waters, and so needn't be its lowest without them, or in another method. We found too few measured constants of this sort to check it. As a rough guide, this is the check of our binding constants. Against 553 binding constants that were measured, or follow from measured constants, ωB97M-V's values with no outer waters were 9.3 powers of ten off on average (185% of their mean size), with a mean error of +9.3.", "The local approximation can err more for a metal's oxo ions than for other species. On seven such reactions it was within 0.04 eV of canonical CCSD(T) for four, and off by 1.0, 2.2 and 2.3 powers of ten for the rest, the last being for HMnO₄'s pKa with no outer waters, which it puts at −2.0 against the canonical −4.3 (about 50% off)."], "members": [{"member": "Cr", "note": "[CrO₂(OH)₂] + Cl⁻ + H⁺ ⇌ [CrO₂Cl(OH)] + H₂O. Its record lists a doubt.", "ωB97M-V": 1.7, "PBE0-D3(BJ)": 4.8, "r²SCAN-D4": 3.3, "LC-ωPBE-D3(BJ)": 4.8}, {"member": "Mo", "note": "[MoO₂(OH)₂(H₂O)] + Cl⁻ + H⁺ ⇌ [MoO₂Cl(OH)(H₂O)₂].", "ωB97M-V": 2.8, "PBE0-D3(BJ)": 5.2, "r²SCAN-D4": 4.8}, {"member": "W", "note": "[WO₂(OH)₂(H₂O)₂] + Cl⁻ + H⁺ ⇌ [WO₂Cl(OH)(H₂O)₂] + H₂O.", "ωB97M-V": 3.0, "PBE0-D3(BJ)": 6.3, "r²SCAN-D4": 4.8, "LC-ωPBE-D3(BJ)": 6.2, "CCSD(T)": 6.9}]}, {"quantity": "the product's shortest bond from the centre to that ligand, in Å", "methods_and_checks": ["B3LYP-D4 in C-PCM water, with no outer waters. Each species' form was chosen by ωB97M-V, allowing for outer waters, and so needn't be its lowest without them, or in another method."], "members": [{"member": "Cr", "note": "In [CrO₂Cl(OH)].", "B3LYP-D4": 2.151}, {"member": "Mo", "note": "In [MoO₂Cl(OH)(H₂O)₂].", "B3LYP-D4": 2.412}, {"member": "W", "note": "In [WO₂Cl(OH)(H₂O)₂].", "B3LYP-D4": 2.411}]}, {"quantity": "log₁₀ K of exchange, with 12 outer waters", "methods_and_checks": ["Single points in def2-TZVPD and SMD water, with any CCSD(T) in a local approximation (DLPNO) and near its basis limit, on B3LYP-D4's structures and vibrations of the lowest forms that a learned potential proposed, at 25 °C. Any CCSD(T) has ωB97M-V's outer waters. All methods share their arrangements, which scatter by about 6 kJ/mol a solute, so small differences between members may be chance. We found too few measured constants of this sort to check it. As a rough guide, this is the check of our binding constants. Against 553 binding constants that were measured, or follow from measured constants, ωB97M-V's values with 12 outer waters were 2.5 powers of ten off on average (50% of their mean size), with a mean error of +1.8.", "The local approximation can err more for a metal's oxo ions than for other species. On seven such reactions it was within 0.04 eV of canonical CCSD(T) for four, and off by 1.0, 2.2 and 2.3 powers of ten for the rest, the last being for HMnO₄'s pKa with no outer waters, which it puts at −2.0 against the canonical −4.3 (about 50% off)."], "members": [{"member": "Mo", "note": "[MoO₂(OH)₂(H₂O)] + Cl⁻ + H⁺ ⇌ [MoO₂Cl(OH)(H₂O)₂].", "ωB97M-V": 2.3, "PBE0-D3(BJ)": -0.3, "r²SCAN-D4": 0.0}, {"member": "W", "note": "[WO₂(OH)₂(H₂O)₂] + Cl⁻ + H⁺ ⇌ [WO₂Cl(OH)(H₂O)₂] + H₂O.", "ωB97M-V": -2.5, "PBE0-D3(BJ)": -2.9, "r²SCAN-D4": -4.2, "CCSD(T)": -0.2}]}]}